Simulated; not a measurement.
{"formula": "MgCdO2", "space_group": "R-3m", "property": "phonon spectrum", "method": {"name": "harmonic phonons by finite displacements in r²SCAN", "program": "The DFT code for the forces and phonopy 4.13 for the interpolation, with our own scripts for the force constants and sums", "known_error": "In our tests of r²SCAN on insulators without moments, the highest optical frequency at Γ, without any longitudinal shift, was typically 1.3% from the measured one (91 crystals) and the entropy at 298 K 1.2% (62), with nine in ten within about 6 and 4%, but one soft polar mode was 30% too low."}, "notes": ["The force constants are from frozen waves at 8 distinct wavevectors, on a superlattice that is at least 12 Å across.", "The LO–TO splitting is from Born charges and ε∞ found by perturbation theory with r²SCAN.", "The optical frequencies at Γ are without the shift of the longitudinal modes.", "The sums over the modes are given whether or not the crystal survives to each temperature, and leave out anharmonicity and thermal expansion.", "An instability between the calculated wavevectors could be missed, as could a weak one to a uniform strain.", "The Debye temperature is that of a Debye spectrum with the same mean frequency, and can lie far from the usual one, which rests on the sound waves.", "The dispersion's lines are in the reciprocal axes of the conventional cell, and run from Γ up to the wave that doubles the primitive cell. A point with * is interpolated, which is least sure for the lowest branches, and can make a real mode imaginary. At ζ = 0 the longitudinal modes have their shift for that direction.", "Wavevectors q are in the reciprocal axes of the conventional cell.", "The remaining notes are on the crystal's structure and ground state.", "The gap of an oxide of Zn, Cd, In or tetravalent Sn in r²SCAN is often half the real one."], "structure": {"cell": {"a": 3.139, "c": 15.717}, "sites": [["Mg", "3a", 0, 0, 0], ["Cd", "3b", 0, 0, 0.5], ["O", "6c", 0, 0, 0.2604]], "relaxed_in": "r²SCAN", "starting_structure": "a calculated one from the Open Quantum Materials Database"}, "values": {"has_imaginary_modes": false, "highest_frequency_cm-1": 599, "optical_frequencies_at_gamma_cm-1": [161, 161, 286, 286, 300, 318, 318, 394, 517], "highest_longitudinal_frequency_at_gamma_cm-1": 599, "frequencies_at_zone_boundary_cm-1": {"q = (0, 0, 3/2)": [82, 82, 127, 127, 161, 293, 301, 301, 310, 310, 537, 595], "q = (1/2, 0, 1/2)": [107, 135, 180, 245, 289, 321, 345, 359, 360, 406, 477, 494], "q = (0, 1/2, 1)": [109, 120, 158, 246, 280, 297, 297, 372, 375, 395, 475, 510]}, "dispersion_cm-1": {"(ζ, 0, 0)": {"ζ = 0": [0, 0, 0, 161, 171, 286, 286, 300, 318, 394, 517, 569], "ζ = 3/8*": [101, 126, 171, 230, 287, 315, 319, 344, 348, 430, 449, 528], "ζ = 3/4": [93, 108, 144, 201, 268, 292, 307, 344, 344, 395, 497, 520], "ζ = 9/8*": [78, 89, 132, 151, 192, 296, 301, 316, 319, 351, 526, 565], "ζ = 3/2": [109, 120, 158, 246, 280, 297, 297, 372, 375, 395, 475, 510]}, "(ζ, ζ, 0)": {"ζ = 0": [0, 0, 0, 161, 171, 286, 286, 300, 318, 394, 517, 569], "ζ = 1/6*": [100, 108, 151, 217, 285, 289, 321, 339, 341, 412, 465, 542], "ζ = 1/4": [125, 132, 164, 262, 295, 315, 338, 373, 382, 423, 435, 503], "ζ = 1/3*": [126, 148, 151, 289, 315, 325, 346, 358, 383, 438, 444, 472], "ζ = 1/2": [109, 120, 158, 246, 280, 297, 297, 372, 375, 395, 475, 510]}, "(0, 0, ζ)": {"ζ = 0": [0, 0, 0, 161, 161, 286, 286, 318, 318, 350, 517, 599], "ζ = 3/8*": [26, 26, 54, 157, 157, 288, 288, 317, 317, 343, 520, 598], "ζ = 3/4*": [51, 51, 104, 147, 147, 293, 293, 314, 314, 325, 527, 597], "ζ = 9/8*": [72, 72, 134, 134, 144, 298, 298, 304, 311, 311, 534, 596], "ζ = 3/2": [82, 82, 127, 127, 161, 293, 301, 301, 310, 310, 537, 595]}}, "density_of_states": {"bin_width_cm-1": 40, "percent_of_modes": [0, 1, 9, 13, 4, 3, 4, 18, 17, 10, 4, 6, 7, 4, 1]}, "mean_frequency_cm-1": 300, "mean_frequency_by_element_cm-1": {"Mg": 303, "Cd": 140, "O": 379}, "debye_temperature_of_the_mean_frequency_K": 575, "widest_gap_cm-1": 0, "zero_point_energy_meV_per_atom": 55.8, "vibrational_free_energy_meV_per_atom": {"50 K": 56, "100 K": 54, "200 K": 45, "298 K": 27, "600 K": -66, "1000 K": -246}, "vibrational_entropy_J_per_K_mol_atoms": {"50 K": 1.1, "100 K": 4.7, "200 K": 13.5, "298 K": 21.1, "600 K": 36.8, "1000 K": 49.1}, "isochoric_heat_capacity_J_per_K_mol_atoms": {"50 K": 2.8, "100 K": 8.4, "200 K": 16.9, "298 K": 20.6, "600 K": 23.7, "1000 K": 24.5}, "isochoric_specific_heat_at_298_K_J_per_g_K": 0.489, "mean_on_site_force_constant_N_per_m": {"Mg": 141, "Cd": 156, "O": 144}, "rms_displacement_along_one_axis_at_298_K_Å": {"Mg": 0.073, "Cd": 0.07, "O": 0.075}, "rms_displacement_along_one_axis_at_0_K_Å": {"Mg": 0.05, "Cd": 0.035, "O": 0.055}, "rms_displacement_by_axis_at_298_K_Å": {"Mg": {"c": 0.071, "perpendicular to c": 0.073}, "Cd": {"c": 0.069, "perpendicular to c": 0.071}, "O": {"c": 0.074, "perpendicular to c": 0.075}}}, "ground_state": {"method": "r²SCAN", "program": "dft", "energy_above_hull_meV_per_atom": 59, "magnetic_order": "none"}, "notes_on_the_results": {"notes": ["The zone's boundary is listed only where a wave doubles the cell. The softest mode there has 97% of its kinetic energy on Cd, and moves the atoms mostly perpendicular to c. Cd moves furthest.", "The spectrum has no gap wider than 6 cm⁻¹."]}, "run_times": {"this_property": ["r²SCAN single point, 19 runs: from 7 s (4 atoms, 512 k-points) to 21 s (8 atoms, 256 k-points) on 4 vCPUs (AMD EPYC), summing to 4.8 min.", "r²SCAN single point, 15 runs (16 atoms, 128 k-points): 10 to 18 s each on 16 vCPUs (AMD EPYC), summing to 3.1 min.", "r²SCAN DFPT permittivity and Born charges with their ground state (4 atoms, 432 k-points, further k-points of its own for the field's response): 19 s on 4 vCPUs (AMD EPYC).", "phonopy, phonon spectrum and thermal properties from given force constants (4 atoms): 4 s on 4 vCPUs (AMD EPYC).", "phonopy, phonon density of states from given force constants (4 atoms): 3 s on 4 vCPUs (AMD EPYC).", "phonopy, phonon dispersion from given force constants (4 atoms): 2 s on 4 vCPUs (AMD EPYC).", "Together these used 71 vCPU-minutes."]}}